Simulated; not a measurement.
{"formula": "RbPuSnBr6", "space_group": "P1", "property": "refractive index and optical absorption", "method": {"name": "r²SCAN+rVV10 by independent particles, moved to HSE06's gap, without excitons, local fields, phonons or spin–orbit coupling", "program": "dft", "known_error": "We have no test on magnets, and in our tests on 54 other crystals with direct gaps over 1.2 eV, it missed the refractive index measured below the gap by 3% on average."}, "notes": ["Spin–orbit coupling, which is left out, splits a partly filled f shell, and may change the gap and this spectrum markedly.", "The onsets share the error of HSE06's gap. We have no test on such magnets, and in our tests on four magnetic dioxides of actinides HSE06 missed the measured gap by 0.3 eV on average.", "Coordinates of k are in the reciprocal axes of the conventional cell.", "The remaining notes are on the crystal's structure and ground state.", "The crystal's structure is within 0.1 Å of space group P3.", "A partly filled 5f shell has several states in r²SCAN, and a calculation can end in one that is up to 0.1 eV per atom above the lowest, with another gap and another ranking of the magnetic orders. An order of the 5f electrons can distort a crystal far more here than it really does: in our tests it strained a cubic one by 3.5%.", "r²SCAN puts the filled 5f levels of plutonium too high and the empty ones too low, so the real gap may be much wider than r²SCAN's, as it was by 1.5 to 2 eV in our tests of three dioxides.", "With spin–orbit coupling a gap in r²SCAN+rVV10 is usually too narrow, so it needn't be nearer the real one than the gap without.", "r²SCAN+rVV10 can choose the wrong magnetic order, or give one to a crystal that really has none."], "caution": "Some of these results are doubtful; see the notes after them.", "values": {"refractive_index_at_long_wavelengths": 1.89, "electronic_permittivity": 3.57, "refractive_index_at_589_nm": 1.93, "refractive_index_at_589_nm_by_polarisation": {"nearly perpendicular to the bc plane": 1.87, "nearly perpendicular to the ab plane": 1.96, "at 7° from b": 1.96}, "birefringence_at_long_wavelengths": 0.087, "birefringence_at_589_nm": 0.098, "abbe_number": 30, "onset_of_direct_absorption_at_1_per_μm_eV": 4.56, "onset_above_band_gap_eV": 1.35, "onset_of_direct_absorption_at_10_per_μm_eV": 5.32, "direct_absorption_at_589_nm_per_μm": 0, "efficiency_of_an_ideal_solar_cell_0.5_μm_thick_by_direct_absorption_percent": 0.6}, "structure": {"cell": {"a": 5.944, "b": 7.678, "c": 7.706, "alpha": 119.76, "beta": 90.06, "gamma": 90.11}, "sites": [["Rb", "1a", 0, 0, 0], ["Pu", "1a", 0.7024, 0.3334, 0.6667], ["Sn", "1a", 0.6699, 0.6666, 0.3318], ["Br", "1a", 0.4889, 0.2634, 0.9563], ["Br", "1a", 0.4898, 0.693, 0.7363], ["Br", "1a", 0.4918, 0.0382, 0.3045], ["Br", "1a", 0.9829, 0.9827, 0.559], ["Br", "1a", 0.9837, 0.4382, 0.4236], ["Br", "1a", 0.9855, 0.5754, 0.0186]], "relaxed_in": "r²SCAN+rVV10", "starting_structure": "a calculated one from the Alexandria database"}, "ground_state": {"method": "r²SCAN+rVV10", "program": "dft", "energy_above_hull_meV_per_atom": 37, "magnetic_order": "ferromagnetic", "kind_of_order_is_decided_in_this_method": false}, "notes_on_the_results": {"notes": ["Every transition is moved up by 2.19 eV, which makes the least direct gap 3.25 eV, as in HSE06. The band gap in HSE06 is 3.21 eV, and without phonons nothing is absorbed between the two.", "The transition across r²SCAN+rVV10's least direct gap, at the zone-boundary point k = (0, 0.5, −0.5), is forbidden or nearly so: its Kane energy 2|p|²/m is under 0.01 eV. The first transition at that point whose mean Kane energy is 1 eV or more lies 2.66 eV higher.", "Direct absorption that is under 1 per μm, but can still matter in a thick piece, begins at the least direct gap of 3.25 eV.", "Some polarisation reaches 1 per μm at 3.56 eV, but from 4.20 to 4.52 eV none does, and only at 4.98 eV do they all. The first polarisation lies at 10° from b and the last at 41° from a, 56° apart. In between, the strongest absorption falls back to 0.00 per μm, at 3.82 eV.", "Up to 10 eV, the mean ε₂, smoothed by 0.1 eV, has peaks of 4.3 at 6.7 eV, 4.8 at 7.4 eV and 4.9 at 8.0 eV.", "The shift exceeds the gap that it corrects, so the strength of the absorption near the edge is uncertain. Where that absorption is strong, the index is uncertain too, even at long wavelengths. In a magnet one shift for all transitions is crude, and those within an ion's own shell, which colour many such crystals, are missing. With Pu, spin–orbit coupling could lower the edge by anything from almost nothing to about 1.2 eV, and no value from this spectrum is corrected for that. If p, d or f levels of Pu form a band edge, spin–orbit coupling mixes them, which can brighten a weak or forbidden transition, though not one that parity forbids, and can shrink the spread between polarisations. r²SCAN+rVV10 misplaces the f levels of Pu, so the transitions from or to them are unreliable.", "A weaker band lies below the main absorption, and the onset at 1 per μm may be either's.", "The remaining notes are on the crystal's structure and ground state.", "The crystal's relaxation began in space group C2 with 9 atoms in the primitive cell, and didn't keep that symmetry.", "The ground state's moments on plutonium are the spins alone, without the orbital moments that spin–orbit coupling brings. The real moments on plutonium, and their order, may be quite different, or they may vanish.", "The magnetic order is undecided, since the lowest states are too close to rank with confidence."]}, "run_times": {"this_property": ["HSE06 single point with band energies, 2 runs (9 atoms, 36 k-points, bands at 8 k-points, spin-polarised): 7.0 to 21 min each on 16 vCPUs (Intel Xeon).", "PBEsol+U single point, 2 runs (9 atoms, 8 k-points, spin-polarised): 14 to 74 s each on 4 vCPUs (Intel Xeon).", "PBEsol+U search for the lowest filling of the orbitals (9 atoms, 8 k-points, spin-polarised, light settings): 61 s on 4 vCPUs (Intel Xeon).", "r²SCAN+rVV10 single point with independent-particle optics, 2 runs (9 atoms, 150 k-points, spin-polarised): 9.8 min (1 k-point for the optics, 28 empty bands) and 18 min (65 empty bands, k·p interpolation between the k-points) on 16 vCPUs (Intel Xeon).", "Together these used 15 vCPU-hours."]}}